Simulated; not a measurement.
{"formula": "Rb5AsS4Cl2", "space_group": "Amm2", "property": "effective masses", "method": {"name": "r²SCAN+rVV10 without spin–orbit coupling or phonons, as the bare bands' conductivity masses, averaged over each edge's carriers at 300 K", "program": "The DFT code and BoltzTraP2 26.3.1", "known_error": "We have no test on bands as narrow as its holes', whose masses depend strongly on the functional, and whose real carriers often hop as small polarons, while in our tests the electrons' masses of 12 semiconductors were 8% off HSE06's."}, "notes": ["A carrier's mass is the harmonic mean over directions.", "The distance to the next band is the least at one k-point, among the states within 0.1 eV of the edge.", "Values are capped at 50 mₑ. A heavier mass is only rough, and the interpolation's noise can make it far too light.", "Coordinates of k are in the reciprocal axes of the conventional cell.", "The remaining notes are on the crystal's structure and ground state.", "The gap in r²SCAN+rVV10 is typically 20 to 30% too narrow, by our tests."], "structure": {"cell": {"a": 9.797, "b": 10.742, "c": 7.751}, "sites": [["Rb", "2a", 0, 0, 0], ["Rb", "8f", 0.2604, 0.1902, 0.4889], ["As", "2b", 0.5, 0, 0.9613], ["S", "4c", 0.3182, 0, 0.1237], ["S", "4e", 0.5, 0.1616, 0.7937], ["Cl", "4d", 0, 0.2381, 0.7409]], "relaxed_in": "r²SCAN+rVV10", "starting_structure": "a calculated one from the Alexandria database"}, "values": {"electron_mass_mₑ": 1.7, "electron_masses_by_direction_mₑ": {"along b": 0.96, "along c": 1.5, "along a": 22}, "electron_density_of_states_mass_mₑ": 2.1, "effective_density_of_conduction_states_at_300_K_per_cm3": 7.8e+19, "conduction_bottom_at": "zone-boundary point k = (0, 1, 0)", "distance_to_the_next_conduction_band_eV": 1.59, "hole_mass_mₑ": 3.6, "hole_masses_by_direction_mₑ": {"along b": 1.9, "along c": 3.3, "along a": "over 50"}, "hole_density_of_states_mass_mₑ": 4.6, "effective_density_of_valence_states_at_300_K_per_cm3": 2.5e+20, "valence_top_at": "zone-boundary point k = (0, 1, 0)", "distance_to_the_next_valence_band_eV": 0.05}, "ground_state": {"method": "r²SCAN+rVV10", "program": "dft", "energy_above_hull_meV_per_atom": 67, "magnetic_order": "none"}, "notes_on_the_results": {"notes": ["Holes, whose edge lies at the zone-boundary point k = (0, 1, 0): 1.92 mₑ along b, 3.33 along c and over 140 along a, with a harmonic mean of 3.63. Their density-of-states mass, with all bands and valleys, is 4.58 mₑ. At the edge's own wavevector, the next band lies 0.17 eV lower. Among the states within 0.1 eV of the edge, that vertical distance falls to about 0.05 eV."]}, "run_times": {"this_property": ["r²SCAN+rVV10 single point with band energies, 5 runs (12 atoms, 32 k-points): from 11 s (bands at 32 k-points) to 38 s (bands at 320 k-points) on 16 vCPUs (Intel Xeon), summing to 2.0 min.", "BoltzTraP2, band interpolation and Boltzmann transport (12 atoms, 5 bands, 291 irreducible k-points): 3 s on 4 vCPUs (Intel Xeon).", "Together these used 32 vCPU-minutes."]}}